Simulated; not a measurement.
{"formula": "YNiPt", "space_group": "Imma", "property": "plasma frequency and Fermi velocity", "method": {"name": "r²SCAN", "program": "The DFT code and BoltzTraP2 26.3.1", "known_error": "In our tests on 28 metals, its plasma frequencies missed the measured ones by 13% in the median and were mostly too high, most of all in the magnets Fe and FeSn, at 1.7 and 2.6 times the measured."}, "notes": ["BoltzTraP2 interpolated the bands from 865 irreducible k-points. The sums over the Fermi surface are at 300 K, without spin–orbit coupling. The plasma frequency is Drude's, unscreened. All electrons are taken to have one mean free path λ, which isn't calculated. Correlations that make electrons heavier are left out."], "values": {"plasma_frequency_eV": 3.27, "rms_fermi_velocity_1e5_m_per_s": 4.03, "resistivity_times_mean_free_path_1e-16_ohm_m2": 19.4, "lowest_plasma_frequency_eV": 3.22, "highest_plasma_frequency_eV": 3.33, "resistivity_times_mean_free_path_along_best_axis_1e-16_ohm_m2": 18.1, "resistivity_times_mean_free_path_along_worst_axis_1e-16_ohm_m2": 20.1}, "structure": {"cell": {"a": 5.102, "b": 5.435, "c": 7.293}, "sites": [["Y", "4e", 0, 0.25, 0.6197], ["Ni", "4c", 0.25, 0.25, 0.25], ["Pt", "4a", 0, 0, 0]], "relaxed_in": "r²SCAN", "starting_structure": "a calculated one from the Alexandria database"}, "ground_state": {"method": "r²SCAN", "program": "dft", "energy_above_hull_meV_per_atom": 54, "magnetic_order": "none"}, "notes_on_the_results": {"notes": ["The plasma frequency is 3.33 eV along a, 3.26 along c and 3.22 along b, with a root mean square of 3.27. On their own k-mesh, these sums have 0.42 states per eV and atom at the Fermi level.", "The resistivity times λ is 18.1 × 10⁻¹⁶ Ω m² along a, 20.0 along c and 20.1 along b, with a harmonic mean of 19.4."]}, "run_times": {"this_property": ["r²SCAN single point with band energies (6 atoms, 8×8×8 k-mesh, bands at 125 k-points): 15 s on 4 vCPUs (AMD EPYC).", "r²SCAN single point with band energies, 4 runs (6 atoms, 8×8×8 k-mesh): from 7 s (bands at 320 k-points) to 13 s (bands at 865 k-points) on 16 vCPUs (AMD EPYC), summing to 37 s.", "BoltzTraP2, band interpolation and Boltzmann transport, 3 runs (6 atoms, 6 bands): from 5 s (125 irreducible k-points) to 7 s (865 irreducible k-points) on 4 vCPUs (AMD EPYC), summing to 17 s.", "Together these used 12 vCPU-minutes."]}}